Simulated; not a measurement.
{"formula": "Ba2FeO4", "space_group": "P2_1/c", "property": "a calculation that gave no result", "of": {"calculation": "the electrons' response", "settings": {"functional": "hse06"}}, "method": {"name": "the electrons' response in HSE06, for the crystal as relaxed in r²SCAN+U (U = 2.5 eV on Fe)", "program": "dft"}, "notes": ["The remaining notes are on the crystal's structure and ground state.", "A real form can lie above another if it is made at high pressure or temperature. DFT can also misrank two forms, as r²SCAN puts rutile above anatase, and hcp Co above bcc.", "In our tests on oxides, the gap in r²SCAN with a U missed measured ones by 0.5 eV on average, and was about as often too wide as too narrow.", "r²SCAN+U can choose the wrong magnetic order, or give one to a crystal that really has none."], "structure": {"cell": {"a": 6.136, "b": 7.672, "c": 11.484, "beta": 118.31}, "sites": [["Ba", "4e", 0.0251, 0.0065, 0.3032], ["Ba", "4e", 0.3213, 0.6536, 0.5782], ["Fe", "4e", 0.3414, 0.2218, 0.5836], ["O", "4e", 0.1294, 0.1871, 0.1324], ["O", "4e", 0.2429, 0.1639, 0.929], ["O", "4e", 0.3114, 0.5056, 0.1016], ["O", "4e", 0.3326, 0.7433, 0.3387]], "relaxed_in": "r²SCAN+U (U = 2.5 eV on Fe)", "starting_structure": "a measured one from the Crystallography Open Database"}, "ground_state": {"method": "r²SCAN+U", "program": "dft", "energy_above_hull_meV_per_atom": 34, "magnetic_order": "antiferromagnetic"}, "notes_on_the_results": {"notes": ["It was stopped before it finished.", "The remaining notes are on the crystal's structure and ground state.", "The crystal lies 34 meV per atom above another structure of this formula, one from our own calculations in space group Cmce."]}, "run_times": {"this_calculation": ["HSE06 single point (56 atoms, 12 k-points, spin-polarised): 88 min on 16 vCPUs (AMD EPYC).", "HSE06 DFPT permittivity and Born charges with their ground state, unfinished (56 atoms, 12 k-points, spin-polarised): 13 h on 32 vCPUs (AMD EPYC).", "Together these used 430 vCPU-hours."]}}